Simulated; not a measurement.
{"formula": "Ca2AuZnSn2", "space_group": "P-6m2", "property": "Mössbauer parameters", "of": {"nucleus": "197Au"}, "method": {"name": "r²SCAN", "program": "dft", "known_error": "Those of linear gold(I) were 11 to 38% too small, and those of square-planar gold(III) up to 1.9 mm/s off, most of all where the measured one is near zero."}, "notes": ["Spin–orbit coupling is left out, which can move the gradients at and beside Au and Sn. In our tests it moved some heavy elements' by next to nothing, and Bi's in Bi₂Se₃ by over half.", "The line was fitted to shifts from −1.47 to +2.45 mm/s, so one outside that range may be further off."], "values": {"sites": {"Au": {"isomer_shift_mm_per_s": null, "quadrupole_splitting_mm_per_s": 3.36, "Vzz_1e21_V_per_m2": 31.7, "asymmetry": 0, "Vzz_axis": "along c"}}}, "structure": {"cell": {"a": 4.639, "c": 8.021}, "sites": [["Ca", "2g", 0, 0, 0.2426], ["Au", "1c", "1/3", "2/3", 0], ["Zn", "1f", "2/3", "1/3", 0.5], ["Sn", "1d", "1/3", "2/3", 0.5], ["Sn", "1e", "2/3", "1/3", 0]], "relaxed_in": "r²SCAN", "starting_structure": "a calculated one from the Open Quantum Materials Database"}, "ground_state": {"method": "r²SCAN", "program": "dft", "energy_above_hull_meV_per_atom": 60, "magnetic_order": "none"}, "notes_on_the_results": {"notes": ["The parameters are for atoms at rest. Velocities are for the γ ray of 77.3 keV. The splitting has the sign of eQVzz, for the ground level's tabulated quadrupole moment Q of +547 mb (Stone, IAEA, INDC(NDS)-0833, 2021).", "At Au the isomer shift comes out as +3.86 mm/s.", "By Löwdin's projections in the DFT code, Au's d orbitals hold 9.66 electrons, and dxy + dx²−y² − (dxz + dyz)/2 − dz² is −0.09, with z along the axis of Vzz. These counts move charge from anions to cations, so they compare only between sites with like neighbours, and to about 0.03 electron. A positive imbalance makes Vzz more positive, but uneven p orbitals, which aren't counted, often outweigh it.", "The isomer shift is against a source in Pt, from the density at the nucleus by a straight line that is fitted to the measured shifts of 12 sites. It misses those by nearly a fifth of their range, so the shift isn't given as a value."]}, "run_times": {"this_property": ["r²SCAN single point with electric field gradients (6 atoms, 3,000 k-points): 1.8 min on 4 vCPUs (Intel Xeon).", "r²SCAN single point with electric field gradients on a coarser k-mesh as a check (6 atoms, 1,568 k-points): 60 s on 4 vCPUs (Intel Xeon).", "r²SCAN single point (6 atoms, 847 k-points): 20 s on 4 vCPUs (AMD EPYC).", "Together these used 12 vCPU-minutes."]}}